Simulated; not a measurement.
{"material": "amorphous Zr₄₄Hf₂₅Ti₂₅Ta₆ oxide", "family": "amorphous high-κ oxides", "design": {"base": "Zr", "second": "Hf", "second_percent": 25, "third": "Ti", "third_percent": 25, "fourth": "Ta", "fourth_percent": 6, "nitrogen": 0}, "nominal_atomic_percent": {"Hf": 8.25, "O": 67.0, "Ta": 1.98, "Ti": 8.25, "Zr": 14.52}, "method": "One cell of this glass, which learned potentials quenched from the melt and DFT then relaxed. One cell's values scatter about the glass's. Springs kept the hot anions from pairing. So fast a quench leaves more disorder than a real glass has, and the composition may really crystallise or unmix. VASP then calculated the cells in r²SCAN+rVV10 at one k-point, without spin. A learned potential proposes how the ions follow a strain or a field, and directions in which it slides are pinned. That can leave one cell's modulus a fifth too high. The moduli are Voigt's averages, an upper bound. Neighbours are counted within 1.32 times the cation's usual distance to its three nearest anions, and their means are over the cations. The mean bond length averages each kind of bond's median. The formation energy is from the elements' crystals and molecules, with no correction. The electrons' responses are plain r²SCAN's. The spectrum is of independent electrons on a finer mesh, with the empty bands raised by HSE06's shift. Tauc's line is fitted where α is 30,000 to 200,000 per cm, and no gap is given where it ends well below the cells' lowest transitions. The index is at 633 nm, from ε∞ in a finite field, with that spectrum's dispersion.", "check_against_measurements": {"summary": "Against measurements on dense films and bulk glasses of oxides and oxynitrides, this method's mean error, and its root-mean-square error in a change, were: density 1% low and 5% (45 cases); Young's modulus 18% low and 21% (29 cases); index 1% high and 3% (34 cases); dielectric constant κ 3% low and 37% (76 cases); Tauc gap 13% low and 23% (31 cases, and 1 with no value). Over amorphous materials of all sorts, they were 1% high and 2% for 50 bond lengths, and 1% high and 13% for 53 coordination numbers. No formation energy or thermal conductivity was compared.", "properties": {"density": {"bar": "met", "least_change_taken_as_resolved": "12%"}, "Young's modulus": {"bar": "missed, with an error in a change of 21% (23% among films), against a bar of 11% and 64% for predicting no change", "least_change_taken_as_resolved": "26%"}, "refractive index": {"bar": "missed, with an error in a change of 4.1% among films, against a bar of 3.5% and 19% for predicting no change", "least_change_taken_as_resolved": "7%"}, "dielectric constant κ": {"bar": "missed, with an error in a change of 37% (45% among films), against a bar of 15% and 90% for predicting no change", "least_change_taken_as_resolved": "57%"}, "Tauc gap": {"bar": "missed, with an error in a change of 23%, against a bar of 9% and 39% for predicting no change", "least_change_taken_as_resolved": "26%"}, "mean bond length": {"bar": "missed, with an error in a change of 2.7% among films, against a bar of 2% and 22% for predicting no change", "least_change_taken_as_resolved": "4%"}, "mean coordination number": {"bar": "missed, with an error in a change of 13% (15% among films), against a bar of 10% and 69% for predicting no change", "least_change_taken_as_resolved": "17%"}}}, "known_limit": "In the comparison with measurements, five of nine films with much La or Zr had a calculated κ of 1.6 to 1.8 times the measured one, though two of LaLuO₃ had a third too little. So a rise in κ that comes from adding either may not be real.", "atoms_in_the_cell": {"Hf": 8, "O": 65, "Ta": 2, "Ti": 8, "Zr": 14}, "density_g_per_cm3": 6.32, "youngs_modulus_gpa": 129.828, "mean_coordination": 6.188, "mean_bond_length_angstrom": 2.082, "formation_energy_ev_per_atom": -3.534, "bulk_modulus_gpa": 107.271, "shear_modulus_gpa": 50.0, "failures": [], "structure_from_the_learned_potential": {"cubic_cell_side_angstrom": 10.578, "positions_angstrom": {"Hf": [[5.847, 0.555, 10.431], [1.093, 10.444, 2.134], [6.681, 3.011, 7.458], [10.495, 2.27, 5.112], [9.99, 7.546, 9.904], [4.99, 4.706, 5.134], [7.346, 5.648, 1.892], [8.963, 0.661, 9.602]], "O": [[5.75, 9.553, 4.367], [10.321, 0.982, 3.374], [5.235, 9.216, 7.434], [1.343, 6.307, 3.674], [2.711, 1.035, 2.837], [3.572, 6.065, 0.395], [1.987, 9.439, 3.761], [5.19, 6.734, 5.549], [6.745, 7.601, 2.384], [7.931, 0.583, 0.919], [7.107, 1.481, 3.546], [8.187, 6.781, 5.508], [0.925, 6.419, 0.289], [1.232, 8.182, 9.148], [1.487, 5.804, 7.906], [4.167, 8.312, 2.362], [1.47, 3.105, 4.235], [7.582, 9.169, 6.157], [1.817, 1.002, 9.461], [4.808, 3.819, 6.899], [8.983, 7.131, 1.112], [2.874, 3.389, 1.362], [6.406, 4.318, 9.038], [5.488, 4.67, 1.772], [0.723, 1.573, 1.094], [4.158, 10.507, 9.55], [2.953, 5.045, 5.741], [0.099, 4.119, 1.804], [5.629, 1.651, 8.581], [4.478, 3.193, 3.786], [2.45, 10.037, 7.562], [10.227, 9.062, 2.572], [5.674, 2.536, 0.364], [8.508, 7.696, 8.564], [5.161, 0.633, 1.915], [0.847, 0.381, 5.724], [3.675, 10.503, 5.364], [7.306, 10.315, 8.92], [6.312, 7.012, 7.936], [8.093, 9.384, 3.712], [10.298, 0.112, 8.241], [10.272, 4.982, 5.697], [9.157, 5.473, 9.651], [9.137, 3.266, 4.076], [0.353, 8.273, 5.597], [3.68, 8.03, 9.432], [6.298, 9.129, 0.39], [6.9, 3.809, 5.527], [0.288, 2.668, 7.113], [6.031, 1.26, 6.182], [8.232, 4.692, 7.406], [2.205, 9.557, 0.759], [2.841, 2.01, 7.148], [2.806, 7.794, 6.143], [8.388, 2.149, 8.136], [6.444, 6.245, 0.028], [8.902, 0.724, 5.495], [8.987, 5.757, 3.248], [3.488, 3.238, 9.472], [1.081, 3.727, 9.376], [9.385, 2.554, 10.342], [3.878, 5.664, 8.537], [6.61, 5.52, 3.871], [7.797, 3.613, 1.808], [9.558, 9.415, 10.571]], "Ta": [[7.109, 0.322, 4.97], [8.464, 4.971, 5.037]], "Ti": [[7.512, 5.85, 8.805], [1.931, 2.606, 10.471], [2.305, 6.581, 9.552], [2.475, 9.667, 9.58], [2.783, 2.808, 3.078], [7.119, 8.808, 7.837], [1.162, 0.967, 7.619], [2.187, 9.492, 5.638]], "Zr": [[8.158, 9.109, 1.596], [5.997, 2.662, 2.301], [4.105, 10.06, 3.263], [2.788, 4.046, 7.63], [6.72, 7.654, 4.481], [9.699, 3.688, 8.674], [4.947, 7.645, 0.717], [4.828, 4.46, 10.402], [0.149, 6.04, 2.18], [4.344, 0.609, 7.403], [9.552, 2.547, 1.952], [9.959, 9.665, 4.576], [4.374, 7.37, 7.378], [1.253, 6.333, 5.664]]}}, "structure_relaxed_by_dft": {"cubic_cell_side_angstrom": 10.566, "positions_angstrom": {"Hf": [[5.849, 0.563, 10.409], [1.065, 10.417, 2.099], [6.674, 3.005, 7.44], [10.462, 2.25, 5.114], [9.984, 7.548, 9.887], [4.98, 4.698, 5.125], [7.345, 5.633, 1.884], [8.974, 0.682, 9.593]], "O": [[5.737, 9.559, 4.347], [10.318, 0.971, 3.371], [5.23, 9.204, 7.424], [1.336, 6.284, 3.687], [2.677, 1.043, 2.806], [3.57, 6.067, 0.405], [1.947, 9.447, 3.765], [5.188, 6.716, 5.568], [6.744, 7.586, 2.371], [7.934, 0.611, 0.92], [7.116, 1.502, 3.526], [8.194, 6.807, 5.459], [0.918, 6.411, 0.289], [1.242, 8.192, 9.168], [1.506, 5.821, 7.914], [4.171, 8.282, 2.405], [1.453, 3.101, 4.252], [7.568, 9.174, 6.147], [1.815, 0.986, 9.452], [4.802, 3.796, 6.89], [8.973, 7.116, 1.098], [2.825, 3.399, 1.367], [6.414, 4.304, 9.032], [5.479, 4.685, 1.76], [0.661, 1.531, 1.046], [4.17, 10.494, 9.531], [2.956, 5.034, 5.743], [0.089, 4.094, 1.813], [5.643, 1.643, 8.568], [4.458, 3.197, 3.769], [2.453, 10.015, 7.555], [10.219, 9.016, 2.578], [5.648, 2.54, 0.362], [8.499, 7.7, 8.554], [5.143, 0.637, 1.911], [0.847, 0.375, 5.734], [3.664, 10.495, 5.349], [7.315, 10.308, 8.923], [6.308, 7.014, 7.929], [8.085, 9.393, 3.697], [10.286, 0.101, 8.232], [10.252, 4.978, 5.739], [9.165, 5.484, 9.61], [9.118, 3.274, 4.084], [0.37, 8.26, 5.629], [3.688, 8.016, 9.427], [6.292, 9.13, 0.395], [6.884, 3.801, 5.506], [0.294, 2.652, 7.102], [6.023, 1.263, 6.161], [8.194, 4.704, 7.376], [2.276, 9.56, 0.784], [2.841, 1.998, 7.156], [2.823, 7.777, 6.125], [8.389, 2.15, 8.109], [6.453, 6.246, 0.016], [8.896, 0.723, 5.479], [8.975, 5.739, 3.239], [3.483, 3.206, 9.473], [1.086, 3.717, 9.348], [9.366, 2.588, 10.309], [3.895, 5.633, 8.551], [6.594, 5.518, 3.865], [7.778, 3.612, 1.792], [9.569, 9.419, 0.012]], "Ta": [[7.103, 0.323, 4.94], [8.453, 4.967, 5.045]], "Ti": [[7.495, 5.856, 8.801], [1.927, 2.604, 10.46], [2.31, 6.572, 9.564], [2.492, 9.669, 9.577], [2.753, 2.809, 3.083], [7.121, 8.815, 7.828], [1.159, 0.958, 7.606], [2.18, 9.467, 5.647]], "Zr": [[8.15, 9.094, 1.591], [5.975, 2.663, 2.299], [4.07, 10.054, 3.254], [2.801, 4.028, 7.626], [6.684, 7.645, 4.472], [9.693, 3.702, 8.639], [4.959, 7.632, 0.749], [4.831, 4.45, 10.375], [0.145, 6.02, 2.181], [4.356, 0.598, 7.376], [9.513, 2.52, 1.945], [9.962, 9.637, 4.566], [4.365, 7.356, 7.396], [1.259, 6.327, 5.673]]}}, "run_times": ["melt and quench on the learned potential PET-MAD-S 1.6 (with VASP's single points, to correct its pressure), 6 runs (97 to 100 atoms): 6,951 to 10,105 s each on 4 vCPUs (AMD EPYC).", "r²SCAN+rVV10 relaxation in VASP, 6 runs (97 to 100 atoms): 329 to 1,060 s each on 16 vCPUs (AMD EPYC).", "r²SCAN response to a field in VASP, 4 runs (97 to 100 atoms): 1,840 to 2,163 s each on 16 vCPUs (AMD EPYC).", "r²SCAN+rVV10 force constants in VASP, 4 runs (97 to 100 atoms): 557 to 1,062 s each on 16 vCPUs (AMD EPYC).", "r²SCAN+rVV10 elastic constants in VASP, 6 runs (97 to 100 atoms): 938 to 2,157 s each on 16 vCPUs (AMD EPYC, Intel Xeon).", "HSE06 levels in VASP, 4 runs (97 to 100 atoms): 136 to 306 s each on 16 vCPUs (AMD EPYC).", "r²SCAN optical spectrum in VASP, 4 runs (97 to 100 atoms): 542 to 1,339 s each on 16 vCPUs (AMD EPYC, Intel Xeon)."]}